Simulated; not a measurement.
{"formula": "Na2InVF6", "space_group": "P1", "property": "relaxed structure and formation energy", "method": {"name": "r²SCAN+U (U = 1 eV on V)", "program": "dft", "known_error": "On oxides and halides with a U in our tests, it missed measured formation enthalpies by 0.03 eV per atom and volumes by 1% on average. Its competing phases and elements may have used any of our builds. Put on one zero, their energies agreed within 0.13 meV per atom in nine of ten, but about one magnetic run in fifty ended in another state."}, "notes": ["A learned potential took the relaxation's first steps, and DFT finished it. No distortion of lower symmetry was looked for, except any that an order of spins or orbitals brings, so the crystal may be unstable against one.", "The hull is built from a list of measured and predicted phases of these elements, in the same method. Most of those were relaxed by a learned potential and then loosely by DFT, which in a few left the potential's cell as it was.", "The energies of the metals with a U, and of O₂, F₂ and Cl₂, each have a shift that is fitted to measured formation enthalpies.", "In our tests on fluorides of Cr and Co, the method favoured the metal's higher valence by about 0.2 eV per metal atom, which bears on the energy above the hull.", "A label such as Na1 counts that element's sites, in the structure's order.", "The formation energy is relative to bcc Na, tetragonal In, V's fitted energy and F₂'s fitted energy.", "Our list of phases has no other structure of this formula, so none was compared.", "In our tests on five chlorides and bromides, the gap in r²SCAN with a U was up to 1.5 eV too narrow. We have tested no fluoride, whose gap may be several eV too narrow.", "r²SCAN+U can choose the wrong magnetic order, or give one to a crystal that really has none."], "caution": "Some of these results are doubtful; see the notes after them.", "values": {"formation_energy_eV_per_atom": -2.824, "energy_above_hull_meV_per_atom": 72, "band_gap_eV": 1.68, "gap_is_direct": false, "least_direct_gap_eV": 1.71, "density_g_per_cm3": 3.57, "volume_Å3_per_atom": 15.13, "magnetic_order": "ferromagnetic", "kind_of_order_is_decided_in_this_method": false, "net_moment_μB_per_formula_unit": 2.0, "dimensions_of_bonding": 3, "is_polar": true, "nearest_neighbours_Å": {"V–F": 1.93, "Na–F": 2.25, "In–F": 2.44}, "neighbours": {"Na1": "6 F at 2.25 to 2.40 Å", "Na2": "6 F at 2.26 to 2.52 Å", "In": "3 F (1 at 2.44, 1 at 2.48 and 1 at 2.50 Å) [InF₃ trigonal pyramid]", "V": "6 F at 1.93 to 1.98 Å [VF₆ octahedron, angles 84 to 99°]", "F1, F3 and F5": "1 V at 1.93 to 1.94 Å and 2 Na at 2.26 to 2.40 Å", "F2, F4 and F6": "1 V at 1.96 to 1.98 Å, 2 Na at 2.25 to 2.52 Å and 1 In at 2.44 to 2.50 Å"}, "shortest_distances_of_other_pairs_Å": {"Na–V": 3.19, "Na–In": 3.35, "In–V": 3.88, "Na–Na": 3.96}, "lowest_mixture_of_other_formulas": [{"formula": "Na2VF5", "space_group": "P2_1/c", "share_of_atoms": 0.533, "formation_energy_eV_per_atom": -3.146, "structure_is_from": "the Materials Project"}, {"formula": "NaInF4", "space_group": "P2_1", "share_of_atoms": 0.2, "formation_energy_eV_per_atom": -2.914, "structure_is_from": "our own calculations"}, {"formula": "NaVF4", "space_group": "P2_1/c", "share_of_atoms": 0.2, "formation_energy_eV_per_atom": -3.175}, {"formula": "In", "share_of_atoms": 0.067}], "energy_above_that_mixture_meV_per_atom": 72}, "structure": {"cell": {"a": 5.734, "b": 5.725, "c": 6.25, "alpha": 63.01, "beta": 62.98, "gamma": 59.99}, "sites": [["Na", "1a", 0, 0, 0], ["Na", "1a", 0.4736, 0.476, 0.5838], ["In", "1a", 0.2104, 0.213, 0.3706], ["V", "1a", 0.6741, 0.6726, 0.9846], ["F", "1a", 0.0368, 0.7136, 0.7967], ["F", "1a", 0.3065, 0.6419, 0.2108], ["F", "1a", 0.4534, 0.0404, 0.8113], ["F", "1a", 0.6499, 0.8307, 0.2191], ["F", "1a", 0.7236, 0.4573, 0.7915], ["F", "1a", 0.8324, 0.3081, 0.218]], "relaxed_in": "r²SCAN+U (U = 1 eV on V)", "before_relaxation": {"source": "a calculated one from the Alexandria database", "space_group": "P1", "cell": {"a": 5.858, "b": 5.859, "c": 6.351, "alpha": 62.62, "beta": 62.59, "gamma": 60.12}, "sites": [["Na", "1a", 0, 0, 0], ["Na", "1a", 0.4776, 0.478, 0.5734], ["In", "1a", 0.2099, 0.2098, 0.3727], ["V", "1a", 0.6806, 0.6792, 0.963], ["F", "1a", 0.0384, 0.7336, 0.7707], ["F", "1a", 0.3181, 0.6385, 0.1913], ["F", "1a", 0.4577, 0.0404, 0.7811], ["F", "1a", 0.6421, 0.8455, 0.1974], ["F", "1a", 0.7412, 0.4601, 0.7678], ["F", "1a", 0.8464, 0.3189, 0.1968]]}}, "notes_on_the_results": {"notes": ["The lowest orders that were compared lie within 1 meV per magnetic atom of each other, so in this method the crystal would order only below about 10 K, if at all, unless other pairs of spins couple more strongly.", "Through its 6 F, Na1 shares edges with 3 V, and corners with 6 Na (Na–F–Na 117 to 147°) and 3 In. Through its 6 F, Na2 shares a face with 1 V, and corners with 6 Na (Na–F–Na 117 to 147°), 3 In and 3 V. Through its 3 F, In shares corners with 6 Na and 3 V. Through its 6 F, V shares a face with 1 Na, edges with 3 Na, and corners with 3 Na and 3 In.", "The magnetic order is undecided, since the lowest states are too close to rank with confidence.", "The gap depends on the order: in r²SCAN+U and on the same k-points, another state, with opposed spins and no net moment, has a gap that is 0.10 eV wider.", "Occupations of the d shells' natural orbitals, out of 1 for each spin, with U = 1 eV on V: V, majority 0.99 × 2, 0.20 × 2, 0.12 and minority 0.18 × 2, 0.09, 0.07 × 2.", "The electrons with a U may settle in several states, and this is the lowest that a search found in this cell.", "The band gap is indirect, from the zone-boundary point k = (0.5, 0, 0.5) to the zone-boundary point k = (0.5, 0.5, 0.5). Both edges of the gap belong to the majority spin. The least direct gap within one spin lies at a point near k = (0.52, 0.2, 0.67). Here k is in the reciprocal axes of the conventional cell."]}, "run_times": {"relaxation_and_ground_state": ["The learned potential PET-OMat, first guess at the structure, which DFT may not use (10 atoms): 10 s on 4 vCPUs (AMD EPYC).", "r²SCAN+U single point, 16 runs: from 9 s (10 atoms, 48 k-points, light settings) to 39 s (10 atoms, 60 k-points, spin-polarised) on 4 vCPUs (Intel Xeon), summing to 7.0 min.", "r²SCAN+U single point (20 atoms, 168 k-points, spin-polarised): 79 s on 16 vCPUs (Intel Xeon).", "r²SCAN+U search for the lowest filling of the orbitals, 2 runs (10 atoms, 3×3×3 k-mesh, spin-polarised, light settings): 26 to 70 s each on 4 vCPUs (Intel Xeon).", "r²SCAN+U relaxation, 3 runs (10 atoms, spin-polarised): from 33 s (60 k-points, 10 steps) to 65 s (336 k-points, 2 steps) on 16 vCPUs (Intel Xeon), summing to 2.4 min.", "r²SCAN+U single point with band energies, 3 runs (10 atoms, 336 k-points, spin-polarised): from 34 s (bands at 75 k-points) to 43 s (bands at 229 k-points) on 16 vCPUs (Intel Xeon), summing to 1.9 min.", "Together these used 2.1 vCPU-hours."]}}